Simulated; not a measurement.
{"material": "amorphous Hf₀.₉La₀.₁O₁.₆₇N₀.₁₉ on GaN", "family": "amorphous insulators on GaN and silicon carbide", "design": {"channel": "GaN", "host": "Hf", "guest": "La", "share": 0.1, "nitrogen": 0.1}, "what": "one periodic stack of amorphous Hf₀.₉La₀.₁O₁.₆₇N₀.₁₉ and GaN(0001), with two interfaces", "formula": "Ga120Hf33La4H18N128O69", "method": "Quenched from the melt with the learned potential PET-MAD, and partly relaxed in r²SCAN with the channel's inner planes held. The barriers use this stack's line-up, HSE06 edges for the channel, and dielectric-dependent PBE0 edges for the vibrating glass. The channel is two mirrored halves, whose backs are capped with hydrogen and face each other across a gap.", "check_against_measurements": {"summary": "Barriers for holes were compared with 18 photoemission values from three groups, mostly of simple oxides on GaN. A change of insulator within one group's values was 0.63 eV off, against 1.03 eV for predicting no change, but among the metal oxides alone it was hardly better than predicting no change. Barriers for electrons failed the same check (1.6 eV off, no better than no change), and oxynitrides, the interface's own dipole and the other properties are unchecked.", "properties": {"barrier for holes": {"bar": "missed, with an error in a change of 0.63 eV, where 0.5 was allowed and predicting no change gives 1.03", "least_change_taken_as_resolved": "0.65 eV"}}, "failed": {"barrier for electrons": "an error in a change of 1.63 eV, against a bar of 0.50 and 1.60 for predicting no change"}}, "known_limit": "Against 12 measured cases on GaN and SiC, ten of this method's conduction edges were within about 0.8 eV, as often high as low. MgO's was about 3 eV too low, and that of an oxide of Al and Ti 1.5 eV too high. So a change in the barrier for electrons between insulators was no better than predicting none.", "caveats": ["By our own rule, a cell is partly crystallised if its cations' strongest Bragg peak is over half a perfect crystal's. Glassy ones have 0.15 to 0.4 of it, and some lie between.", "The hybrid's gaps of these glasses can miss those of real films by about 2 eV either way. Silica's is 9.9 eV against a measured 8.9 (Afanas'ev and Stesmans, 2000), and MgO's barriers on GaN are 2.3 eV for holes and 0.1 for electrons, against a measured 1.2 and 2.8 (Supardan and colleagues, 2019)."], "against_photoemission": "This very pair wasn't compared. In the check's HfO₂ on GaN, the barrier for holes is 0.31 eV above the median of 2 series of measurements (whose values span 1.3 eV). Nitrogen moves the valence edge, and this design may miss by another amount.", "quench_ps": 13.8, "partly_crystallised": false, "strongest_bragg_peak_of_the_cations": 0.313, "barriers_ev": {"electrons": 1.692, "holes": 0.255}, "r2scan_gap_at_one_k_point_ev": 2.168, "largest_force_left_ev_angstrom": 0.426, "structure_from_learned_potential": {"lattice_angstrom": [[9.567, 5.524, 0.0], [-9.567, 5.524, 0.0], [0.0, 0.0, 44.605]], "sites_fractional": [["Ga", 0.9946, 0.4984, 0.6281], ["Ga", 0.1645, 0.8335, 0.6287], ["Ga", 0.9891, 0.9889, 0.6276], ["Ga", 0.1643, 0.3268, 0.628], ["Ga", 0.3303, 0.6631, 0.6291], ["Ga", 0.3361, 0.1651, 0.6277], ["Ga", 0.4986, 0.5002, 0.6297], ["Ga", 0.6668, 0.8329, 0.6309], ["Ga", 0.4971, 0.9981, 0.6286], ["Ga", 0.6611, 0.3302, 0.6284], ["Ga", 0.8304, 0.6638, 0.6282], ["Ga", 0.8334, 0.1681, 0.6293], ["N", 0.1645, 0.6649, 0.6152], ["N", 0.3327, 0.9976, 0.6138], ["N", 0.1624, 0.157, 0.615], ["N", 0.3303, 0.4974, 0.6148], ["N", 0.4991, 0.8303, 0.6157], ["N", 0.4981, 0.3353, 0.6141], ["N", 0.6661, 0.6684, 0.6151], ["N", 0.8281, 0.9989, 0.6146], ["N", 0.6641, 0.1651, 0.6149], ["N", 0.8279, 0.4969, 0.6141], ["N", 0.9968, 0.8271, 0.6139], ["N", 0.9989, 0.333, 0.6146], ["Ga", 0.1667, 0.6665, 0.571], ["Ga", 0.3334, 0.9996, 0.5704], ["Ga", 0.1662, 0.1652, 0.5708], ["Ga", 0.3333, 0.4999, 0.5709], ["Ga", 0.5004, 0.8328, 0.5713], ["Ga", 0.5, 0.3341, 0.5706], ["Ga", 0.6666, 0.6673, 0.5711], ["Ga", 0.8321, 0.9997, 0.5708], ["Ga", 0.6665, 0.1666, 0.5709], ["Ga", 0.8326, 0.4997, 0.5705], ["Ga", 0.9998, 0.8323, 0.5704], ["Ga", 0.9997, 0.3331, 0.5708], ["N", 0.0, 0.5, 0.5564], ["N", 0.1667, 0.8333, 0.5564], ["N", 0.0, 0.0, 0.5564], ["N", 0.1667, 0.3333, 0.5564], ["N", 0.3333, 0.6667, 0.5564], ["N", 0.3333, 0.1667, 0.5564], ["N", 0.5, 0.5, 0.5564], ["N", 0.6667, 0.8333, 0.5564], ["N", 0.5, 0.0, 0.5564], ["N", 0.6667, 0.3333, 0.5564], ["N", 0.8333, 0.6667, 0.5564], ["N", 0.8333, 0.1667, 0.5564], ["Ga", 0.0, 0.5, 0.5126], ["Ga", 0.1667, 0.8333, 0.5126], ["Ga", 0.0, 0.0, 0.5126], ["Ga", 0.1667, 0.3333, 0.5126], ["Ga", 0.3333, 0.6667, 0.5126], ["Ga", 0.3333, 0.1667, 0.5126], ["Ga", 0.5, 0.5, 0.5126], ["Ga", 0.6667, 0.8333, 0.5126], ["Ga", 0.5, 0.0, 0.5126], ["Ga", 0.6667, 0.3333, 0.5126], ["Ga", 0.8333, 0.6667, 0.5126], ["Ga", 0.8333, 0.1667, 0.5126], ["N", 0.1667, 0.6667, 0.4982], ["N", 0.3333, 1.0, 0.4982], ["N", 0.1667, 0.1667, 0.4982], ["N", 0.3333, 0.5, 0.4982], ["N", 0.5, 0.8333, 0.4982], ["N", 0.5, 0.3333, 0.4982], ["N", 0.6667, 0.6667, 0.4982], ["N", 0.8333, 1.0, 0.4982], ["N", 0.6667, 0.1667, 0.4982], ["N", 0.8333, 0.5, 0.4982], ["N", 0.0, 0.8333, 0.4982], ["N", 1.0, 0.3333, 0.4982], ["Ga", 0.1667, 0.6667, 0.4543], ["Ga", 0.3333, 1.0, 0.4543], ["Ga", 0.1667, 0.1667, 0.4543], ["Ga", 0.3333, 0.5, 0.4543], ["Ga", 0.5, 0.8333, 0.4543], ["Ga", 0.5, 0.3333, 0.4543], ["Ga", 0.6667, 0.6667, 0.4543], ["Ga", 0.8333, 1.0, 0.4543], ["Ga", 0.6667, 0.1667, 0.4543], ["Ga", 0.8333, 0.5, 0.4543], ["Ga", 0.0, 0.8333, 0.4543], ["Ga", 1.0, 0.3333, 0.4543], ["N", 0.0, 0.5, 0.44], ["N", 0.1667, 0.8333, 0.44], ["N", 0.0, 0.0, 0.44], ["N", 0.1667, 0.3333, 0.44], ["N", 0.3333, 0.6667, 0.44], ["N", 0.3333, 0.1667, 0.44], ["N", 0.5, 0.5, 0.44], ["N", 0.6667, 0.8333, 0.44], ["N", 0.5, 0.0, 0.44], ["N", 0.6667, 0.3333, 0.44], ["N", 0.8333, 0.6667, 0.44], ["N", 0.8333, 0.1667, 0.44], ["Ga", 0.0, 0.5, 0.3961], ["Ga", 0.1667, 0.8333, 0.3961], ["Ga", 0.0, 0.0, 0.3961], ["Ga", 0.1667, 0.3333, 0.3961], ["Ga", 0.3333, 0.6667, 0.3961], ["Ga", 0.3333, 0.1667, 0.3961], ["Ga", 0.5, 0.5, 0.3961], ["Ga", 0.6667, 0.8333, 0.3961], ["Ga", 0.5, 0.0, 0.3961], ["Ga", 0.6667, 0.3333, 0.3961], ["Ga", 0.8333, 0.6667, 0.3961], ["Ga", 0.8333, 0.1667, 0.3961], ["N", 0.1667, 0.6667, 0.3818], ["N", 0.3333, 1.0, 0.3818], ["N", 0.1667, 0.1667, 0.3818], ["N", 0.3333, 0.5, 0.3818], ["N", 0.5, 0.8333, 0.3818], ["N", 0.5, 0.3333, 0.3818], ["N", 0.6667, 0.6667, 0.3818], ["N", 0.8333, 1.0, 0.3818], ["N", 0.6667, 0.1667, 0.3818], ["N", 0.8333, 0.5, 0.3818], ["N", 0.0, 0.8333, 0.3818], ["N", 1.0, 0.3333, 0.3818], ["H", 0.3333, 1.0, 0.3589], ["H", 0.1667, 0.1667, 0.3589], ["H", 0.3333, 0.5, 0.3589], ["H", 0.5, 0.8333, 0.3589], ["H", 0.6667, 0.6667, 0.3589], ["H", 0.6667, 0.1667, 0.3589], ["H", 0.8333, 0.5, 0.3589], ["H", 0.0, 0.8333, 0.3589], ["H", 1.0, 0.3333, 0.3589], ["Ga", 0.0064, 0.5014, 0.0012], ["Ga", 0.17, 0.8336, 0.0015], ["Ga", 0.9999, 0.0014, 0.0004], ["Ga", 0.1683, 0.335, 0.0015], ["Ga", 0.3357, 0.6682, 0.0007], ["Ga", 0.3315, 0.1661, 0.0032], ["Ga", 0.4982, 0.5021, 0.0011], ["Ga", 0.6668, 0.8314, 0.9993], ["Ga", 0.5048, 0.0029, 0.9989], ["Ga", 0.6564, 0.3337, 0.0014], ["Ga", 0.8367, 0.6702, 0.9996], ["Ga", 0.831, 0.166, 0.0012], ["N", 0.1697, 0.6681, 0.0155], ["N", 0.3377, 0.0003, 0.0147], ["N", 0.1646, 0.1655, 0.0154], ["N", 0.3328, 0.5022, 0.0154], ["N", 0.5031, 0.8368, 0.0136], ["N", 0.4944, 0.3356, 0.0164], ["N", 0.6681, 0.666, 0.0143], ["N", 0.8311, 0.9981, 0.0146], ["N", 0.6655, 0.17, 0.014], ["N", 0.8336, 0.4995, 0.0126], ["N", 0.0037, 0.8361, 0.0142], ["N", 0.9986, 0.3324, 0.015], ["Ga", 0.1674, 0.6669, 0.0588], ["Ga", 0.3344, 0.9998, 0.0585], ["Ga", 0.166, 0.1663, 0.0588], ["Ga", 0.3333, 0.5002, 0.0587], ["Ga", 0.5008, 0.8342, 0.0579], ["Ga", 0.4993, 0.334, 0.0594], ["Ga", 0.667, 0.6667, 0.0582], ["Ga", 0.8329, 0.9993, 0.0583], ["Ga", 0.6662, 0.1667, 0.0582], ["Ga", 0.8336, 0.5003, 0.0577], ["Ga", 0.0006, 0.8339, 0.0582], ["Ga", 0.9999, 0.3332, 0.0586], ["N", 0.0, 0.5, 0.0726], ["N", 0.1667, 0.8333, 0.0726], ["N", 0.0, 0.0, 0.0726], ["N", 0.1667, 0.3333, 0.0726], ["N", 0.3333, 0.6667, 0.0726], ["N", 0.3333, 0.1667, 0.0726], ["N", 0.5, 0.5, 0.0726], ["N", 0.6667, 0.8333, 0.0726], ["N", 0.5, 0.0, 0.0726], ["N", 0.6667, 0.3333, 0.0726], ["N", 0.8333, 0.6667, 0.0726], ["N", 0.8333, 0.1667, 0.0726], ["Ga", 0.0, 0.5, 0.1165], ["Ga", 0.1667, 0.8333, 0.1165], ["Ga", 0.0, 0.0, 0.1165], ["Ga", 0.1667, 0.3333, 0.1165], ["Ga", 0.3333, 0.6667, 0.1165], ["Ga", 0.3333, 0.1667, 0.1165], ["Ga", 0.5, 0.5, 0.1165], ["Ga", 0.6667, 0.8333, 0.1165], ["Ga", 0.5, 0.0, 0.1165], ["Ga", 0.6667, 0.3333, 0.1165], ["Ga", 0.8333, 0.6667, 0.1165], ["Ga", 0.8333, 0.1667, 0.1165], ["N", 0.1667, 0.6667, 0.1308], ["N", 0.3333, 1.0, 0.1308], ["N", 0.1667, 0.1667, 0.1308], ["N", 0.3333, 0.5, 0.1308], ["N", 0.5, 0.8333, 0.1308], ["N", 0.5, 0.3333, 0.1308], ["N", 0.6667, 0.6667, 0.1308], ["N", 0.8333, 1.0, 0.1308], ["N", 0.6667, 0.1667, 0.1308], ["N", 0.8333, 0.5, 0.1308], ["N", 0.0, 0.8333, 0.1308], ["N", 1.0, 0.3333, 0.1308], ["Ga", 0.1667, 0.6667, 0.1747], ["Ga", 0.3333, 1.0, 0.1747], ["Ga", 0.1667, 0.1667, 0.1747], ["Ga", 0.3333, 0.5, 0.1747], ["Ga", 0.5, 0.8333, 0.1747], ["Ga", 0.5, 0.3333, 0.1747], ["Ga", 0.6667, 0.6667, 0.1747], ["Ga", 0.8333, 1.0, 0.1747], ["Ga", 0.6667, 0.1667, 0.1747], ["Ga", 0.8333, 0.5, 0.1747], ["Ga", 0.0, 0.8333, 0.1747], ["Ga", 1.0, 0.3333, 0.1747], ["N", 0.0, 0.5, 0.189], ["N", 0.1667, 0.8333, 0.189], ["N", 0.0, 0.0, 0.189], ["N", 0.1667, 0.3333, 0.189], ["N", 0.3333, 0.6667, 0.189], ["N", 0.3333, 0.1667, 0.189], ["N", 0.5, 0.5, 0.189], ["N", 0.6667, 0.8333, 0.189], ["N", 0.5, 0.0, 0.189], ["N", 0.6667, 0.3333, 0.189], ["N", 0.8333, 0.6667, 0.189], ["N", 0.8333, 0.1667, 0.189], ["Ga", 0.0, 0.5, 0.2329], ["Ga", 0.1667, 0.8333, 0.2329], ["Ga", 0.0, 0.0, 0.2329], ["Ga", 0.1667, 0.3333, 0.2329], ["Ga", 0.3333, 0.6667, 0.2329], ["Ga", 0.3333, 0.1667, 0.2329], ["Ga", 0.5, 0.5, 0.2329], ["Ga", 0.6667, 0.8333, 0.2329], ["Ga", 0.5, 0.0, 0.2329], ["Ga", 0.6667, 0.3333, 0.2329], ["Ga", 0.8333, 0.6667, 0.2329], ["Ga", 0.8333, 0.1667, 0.2329], ["N", 0.1667, 0.6667, 0.2473], ["N", 0.3333, 1.0, 0.2473], ["N", 0.1667, 0.1667, 0.2473], ["N", 0.3333, 0.5, 0.2473], ["N", 0.5, 0.8333, 0.2473], ["N", 0.5, 0.3333, 0.2473], ["N", 0.6667, 0.6667, 0.2473], ["N", 0.8333, 1.0, 0.2473], ["N", 0.6667, 0.1667, 0.2473], ["N", 0.8333, 0.5, 0.2473], ["N", 0.0, 0.8333, 0.2473], ["N", 1.0, 0.3333, 0.2473], ["H", 0.3333, 1.0, 0.2701], ["H", 0.1667, 0.1667, 0.2701], ["H", 0.3333, 0.5, 0.2701], ["H", 0.5, 0.8333, 0.2701], ["H", 0.6667, 0.6667, 0.2701], ["H", 0.6667, 0.1667, 0.2701], ["H", 0.8333, 0.5, 0.2701], ["H", 0.0, 0.8333, 0.2701], ["H", 1.0, 0.3333, 0.2701], ["O", 0.9692, 0.9398, 0.7279], ["Hf", 0.6805, 0.0598, 0.9214], ["O", 0.3456, 0.6728, 0.9592], ["O", 0.7905, 0.9597, 0.8502], ["Hf", 0.1845, 0.6718, 0.9323], ["O", 0.2009, 0.1363, 0.8581], ["O", 0.1554, 0.3193, 0.9611], ["Hf", 0.5113, 0.3238, 0.8045], ["O", 0.6692, 0.8358, 0.6753], ["O", 0.179, 0.8494, 0.6696], ["O", 0.464, 0.7375, 0.7828], ["O", 0.0331, 0.2207, 0.8439], ["Hf", 0.9616, 0.0584, 0.763], ["O", 0.8559, 0.6921, 0.9584], ["Hf", 0.5883, 0.5218, 0.8724], ["N", 0.0124, 0.4935, 0.7911], ["O", 0.0185, 0.6616, 0.8393], ["Hf", 0.6917, 0.279, 0.8729], ["O", 0.6658, 0.6554, 0.9108], ["O", 0.3328, 0.6714, 0.672], ["O", 0.0143, 0.6213, 0.905], ["O", 0.6602, 0.8068, 0.9579], ["Hf", 0.356, 0.0918, 0.8653], ["Hf", 0.2384, 0.3403, 0.8638], ["O", 0.3813, 0.1347, 0.7876], ["N", 0.5339, 0.058, 0.8867], ["La", 0.6963, 0.0559, 0.8207], ["Hf", 0.7637, 0.2573, 0.7565], ["O", 0.6541, 0.3355, 0.6704], ["O", 0.3275, 0.5038, 0.7224], ["O", 0.0858, 0.2323, 0.7309], ["Hf", 0.8272, 0.8238, 0.9322], ["O", 0.8254, 0.1601, 0.6705], ["O", 0.3487, 0.154, 0.9077], ["O", 0.4302, 0.3805, 0.844], ["N", 0.6505, 0.6989, 0.7319], ["Hf", 0.035, 0.6221, 0.7558], ["O", 0.4797, 0.4316, 0.7718], ["O", 0.4937, 0.8391, 0.7189], ["O", 0.9048, 0.4217, 0.7306], ["O", 0.9682, 0.4904, 0.6695], ["Hf", 0.4569, 0.3339, 0.9346], ["O", 0.1026, 0.2267, 0.8989], ["O", 0.3098, 0.6391, 0.9032], ["O", 0.8753, 0.6459, 0.7277], ["O", 0.7761, 0.0246, 0.7324], ["O", 0.2399, 0.4839, 0.7803], ["Hf", 0.2916, 0.6609, 0.805], ["Hf", 0.4168, 0.8358, 0.88], ["O", 0.1563, 0.3019, 0.6684], ["Hf", 0.4835, 0.6472, 0.6981], ["N", 0.2242, 0.7955, 0.7828], ["Hf", 0.0908, 0.8443, 0.8078], ["Hf", 0.4786, 0.6498, 0.929], ["O", 0.5834, 0.0339, 0.7739], ["O", 0.6109, 0.6858, 0.8517], ["O", 0.3609, 0.1701, 0.6686], ["La", 0.1022, 0.4256, 0.6998], ["Hf", 0.0647, 0.7799, 0.8765], ["O", 0.8237, 0.1542, 0.9597], ["Hf", 0.3849, 0.9842, 0.7658], ["Hf", 0.8144, 0.489, 0.6943], ["N", 0.6958, 0.3599, 0.7836], ["Hf", 0.0646, 0.3448, 0.806], ["O", 0.9828, 0.882, 0.8997], ["Hf", 0.6924, 0.5592, 0.7572], ["Hf", 0.9776, 0.043, 0.8697], ["O", 0.4148, 0.8035, 0.8372], ["Hf", 0.765, 0.7847, 0.8232], ["Hf", 0.4922, 0.224, 0.7032], ["O", 0.5197, 0.022, 0.9554], ["O", 0.8229, 0.6513, 0.6708], ["O", 0.5244, 0.2003, 0.8397], ["O", 0.4949, 0.9881, 0.6707], ["N", 0.7712, 0.9085, 0.7889], ["O", 0.6039, 0.3711, 0.9029], ["O", 0.2264, 0.9127, 0.8456], ["O", 0.4043, 0.4507, 0.9008], ["O", 0.1339, 0.226, 0.7857], ["Hf", 0.8529, 0.4988, 0.8164], ["O", 0.9589, 0.8612, 0.8427], ["O", 0.4736, 0.4984, 0.9594], ["La", 0.825, 0.4615, 0.9343], ["O", 0.9256, 0.6799, 0.7844], ["O", 0.9814, 0.0053, 0.9586], ["O", 0.6948, 0.5809, 0.8059], ["O", 0.3482, 0.2461, 0.7263], ["La", 0.1481, 0.1107, 0.6941], ["Hf", 0.2817, 0.3541, 0.7538], ["N", 0.2577, 0.8573, 0.9017], ["O", 0.2045, 0.8376, 0.96], ["O", 0.3359, 0.1584, 0.9617], ["O", 0.8429, 0.0131, 0.9104], ["O", 0.9499, 0.9427, 0.6681], ["O", 0.0595, 0.9696, 0.7842], ["O", 0.5611, 0.8433, 0.9083], ["O", 0.3525, 0.0027, 0.7226], ["O", 0.2205, 0.4838, 0.8379], ["O", 0.7417, 0.4834, 0.8573], ["Hf", 0.3472, 0.0067, 0.9356], ["O", 0.0359, 0.5245, 0.9599], ["Hf", 0.6721, 0.0259, 0.6949], ["Hf", 0.6206, 0.8474, 0.756], ["Hf", 0.3104, 0.8299, 0.6951], ["O", 0.6384, 0.4131, 0.7237], ["O", 0.8775, 0.1964, 0.7826], ["O", 0.8175, 0.3058, 0.8371], ["O", 0.6378, 0.168, 0.7201], ["Hf", 0.8306, 0.8007, 0.7001], ["N", 0.8001, 0.2606, 0.907], ["Hf", 0.001, 0.1799, 0.938], ["O", 0.6163, 0.3462, 0.9612], ["O", 0.1718, 0.6733, 0.722], ["O", 0.507, 0.5287, 0.6701]]}, "structure_after_r2scan": {"lattice_angstrom": [[9.567, 5.524, 0.0], [-9.567, 5.524, 0.0], [0.0, 0.0, 44.605]], "sites_fractional": [["Ga", 0.9976, 0.4976, 0.6283], ["Ga", 0.1681, 0.8331, 0.629], ["Ga", 0.9922, 0.9891, 0.6279], ["Ga", 0.1672, 0.3283, 0.6278], ["Ga", 0.3335, 0.6635, 0.6294], ["Ga", 0.3401, 0.1649, 0.6278], ["Ga", 0.5009, 0.4994, 0.6294], ["Ga", 0.6697, 0.8314, 0.6303], ["Ga", 0.5005, 0.9985, 0.6283], ["Ga", 0.6647, 0.3314, 0.6285], ["Ga", 0.8333, 0.6641, 0.6288], ["Ga", 0.8364, 0.1671, 0.6282], ["N", 0.1672, 0.6643, 0.6152], ["N", 0.3354, 0.9973, 0.6136], ["N", 0.1657, 0.1576, 0.6152], ["N", 0.3335, 0.4982, 0.6146], ["N", 0.502, 0.8303, 0.6154], ["N", 0.5011, 0.3349, 0.614], ["N", 0.669, 0.6671, 0.6148], ["N", 0.8311, 0.9973, 0.614], ["N", 0.667, 0.1661, 0.6146], ["N", 0.8315, 0.4978, 0.6143], ["N", 0.0001, 0.8272, 0.6141], ["N", 0.0017, 0.3331, 0.6141], ["Ga", 0.167, 0.6665, 0.5712], ["Ga", 0.3336, 0.9995, 0.5705], ["Ga", 0.1665, 0.1651, 0.5711], ["Ga", 0.3337, 0.5002, 0.571], ["Ga", 0.5006, 0.8328, 0.5714], ["Ga", 0.5004, 0.3341, 0.5707], ["Ga", 0.6672, 0.6672, 0.5712], ["Ga", 0.8325, 0.9993, 0.5707], ["Ga", 0.6666, 0.1667, 0.5709], ["Ga", 0.833, 0.4999, 0.5708], ["Ga", 0.0001, 0.8322, 0.5707], ["Ga", 0.0002, 0.3335, 0.5707], ["N", 0.0, 0.5, 0.5564], ["N", 0.1667, 0.8333, 0.5564], ["N", 0.0, 0.0, 0.5564], ["N", 0.1667, 0.3333, 0.5564], ["N", 0.3333, 0.6667, 0.5564], ["N", 0.3333, 0.1667, 0.5564], ["N", 0.5, 0.5, 0.5564], ["N", 0.6667, 0.8333, 0.5564], ["N", 0.5, 0.0, 0.5564], ["N", 0.6667, 0.3333, 0.5564], ["N", 0.8333, 0.6667, 0.5564], ["N", 0.8333, 0.1667, 0.5564], ["Ga", 0.0, 0.5, 0.5126], ["Ga", 0.1667, 0.8333, 0.5126], ["Ga", 0.0, 0.0, 0.5126], ["Ga", 0.1667, 0.3333, 0.5126], ["Ga", 0.3333, 0.6667, 0.5126], ["Ga", 0.3333, 0.1667, 0.5126], ["Ga", 0.5, 0.5, 0.5126], ["Ga", 0.6667, 0.8333, 0.5126], ["Ga", 0.5, 0.0, 0.5126], ["Ga", 0.6667, 0.3333, 0.5126], ["Ga", 0.8333, 0.6667, 0.5126], ["Ga", 0.8333, 0.1667, 0.5126], ["N", 0.1667, 0.6667, 0.4982], ["N", 0.3333, 1.0, 0.4982], ["N", 0.1667, 0.1667, 0.4982], ["N", 0.3333, 0.5, 0.4982], ["N", 0.5, 0.8333, 0.4982], ["N", 0.5, 0.3333, 0.4982], ["N", 0.6667, 0.6667, 0.4982], ["N", 0.8333, 1.0, 0.4982], ["N", 0.6667, 0.1667, 0.4982], ["N", 0.8333, 0.5, 0.4982], ["N", 0.0, 0.8333, 0.4982], ["N", 1.0, 0.3333, 0.4982], ["Ga", 0.1667, 0.6667, 0.4543], ["Ga", 0.3333, 1.0, 0.4543], ["Ga", 0.1667, 0.1667, 0.4543], ["Ga", 0.3333, 0.5, 0.4543], ["Ga", 0.5, 0.8333, 0.4543], ["Ga", 0.5, 0.3333, 0.4543], ["Ga", 0.6667, 0.6667, 0.4543], ["Ga", 0.8333, 1.0, 0.4543], ["Ga", 0.6667, 0.1667, 0.4543], ["Ga", 0.8333, 0.5, 0.4543], ["Ga", 0.0, 0.8333, 0.4543], ["Ga", 1.0, 0.3333, 0.4543], ["N", 0.0, 0.5, 0.44], ["N", 0.1667, 0.8333, 0.44], ["N", 0.0, 0.0, 0.44], ["N", 0.1667, 0.3333, 0.44], ["N", 0.3333, 0.6667, 0.44], ["N", 0.3333, 0.1667, 0.44], ["N", 0.5, 0.5, 0.44], ["N", 0.6667, 0.8333, 0.44], ["N", 0.5, 0.0, 0.44], ["N", 0.6667, 0.3333, 0.44], ["N", 0.8333, 0.6667, 0.44], ["N", 0.8333, 0.1667, 0.44], ["Ga", 0.0, 0.5, 0.3961], ["Ga", 0.1667, 0.8333, 0.3961], ["Ga", 0.0, 0.0, 0.3961], ["Ga", 0.1667, 0.3333, 0.3961], ["Ga", 0.3333, 0.6667, 0.3961], ["Ga", 0.3333, 0.1667, 0.3961], ["Ga", 0.5, 0.5, 0.3961], ["Ga", 0.6667, 0.8333, 0.3961], ["Ga", 0.5, 0.0, 0.3961], ["Ga", 0.6667, 0.3333, 0.3961], ["Ga", 0.8333, 0.6667, 0.3961], ["Ga", 0.8333, 0.1667, 0.3961], ["N", 0.1667, 0.6667, 0.3818], ["N", 0.3333, 1.0, 0.3818], ["N", 0.1667, 0.1667, 0.3818], ["N", 0.3333, 0.5, 0.3818], ["N", 0.5, 0.8333, 0.3818], ["N", 0.5, 0.3333, 0.3818], ["N", 0.6667, 0.6667, 0.3818], ["N", 0.8333, 1.0, 0.3818], ["N", 0.6667, 0.1667, 0.3818], ["N", 0.8333, 0.5, 0.3818], ["N", 0.0, 0.8333, 0.3818], ["N", 1.0, 0.3333, 0.3818], ["H", 0.3333, 1.0, 0.3589], ["H", 0.1667, 0.1667, 0.3589], ["H", 0.3333, 0.5, 0.3589], ["H", 0.5, 0.8333, 0.3589], ["H", 0.6667, 0.6667, 0.3589], ["H", 0.6667, 0.1667, 0.3589], ["H", 0.8333, 0.5, 0.3589], ["H", 0.0, 0.8333, 0.3589], ["H", 1.0, 0.3333, 0.3589], ["Ga", 0.0083, 0.5033, 0.0019], ["Ga", 0.1723, 0.8364, 0.0006], ["Ga", 0.9997, 0.0017, 0.0001], ["Ga", 0.1679, 0.3347, 0.0005], ["Ga", 0.3356, 0.6693, 0.0006], ["Ga", 0.3324, 0.1667, 0.0021], ["Ga", 0.4982, 0.5032, 0.0007], ["Ga", 0.6661, 0.8321, 0.999], ["Ga", 0.5033, 0.0032, 0.9989], ["Ga", 0.6572, 0.3341, 0.0018], ["Ga", 0.8365, 0.6702, 0.9992], ["Ga", 0.8309, 0.1671, 0.0015], ["N", 0.1712, 0.6709, 0.0156], ["N", 0.3382, 0.0025, 0.0148], ["N", 0.1655, 0.166, 0.0149], ["N", 0.3323, 0.5022, 0.015], ["N", 0.503, 0.8375, 0.0138], ["N", 0.4946, 0.3366, 0.0161], ["N", 0.6682, 0.6671, 0.0142], ["N", 0.831, 0.9988, 0.0145], ["N", 0.6651, 0.1702, 0.0144], ["N", 0.8344, 0.5003, 0.013], ["N", 0.0042, 0.8364, 0.0138], ["N", 0.9997, 0.333, 0.0151], ["Ga", 0.1678, 0.6676, 0.0587], ["Ga", 0.3344, 0.0001, 0.0583], ["Ga", 0.1662, 0.1665, 0.0583], ["Ga", 0.3331, 0.5002, 0.0584], ["Ga", 0.5008, 0.8343, 0.0578], ["Ga", 0.499, 0.334, 0.0591], ["Ga", 0.667, 0.6669, 0.0579], ["Ga", 0.8327, 0.9993, 0.0581], ["Ga", 0.666, 0.1666, 0.0582], ["Ga", 0.8336, 0.5004, 0.0577], ["Ga", 0.0008, 0.834, 0.0578], ["Ga", 0.0001, 0.3331, 0.0585], ["N", 0.0, 0.5, 0.0726], ["N", 0.1667, 0.8333, 0.0726], ["N", 0.0, 0.0, 0.0726], ["N", 0.1667, 0.3333, 0.0726], ["N", 0.3333, 0.6667, 0.0726], ["N", 0.3333, 0.1667, 0.0726], ["N", 0.5, 0.5, 0.0726], ["N", 0.6667, 0.8333, 0.0726], ["N", 0.5, 0.0, 0.0726], ["N", 0.6667, 0.3333, 0.0726], ["N", 0.8333, 0.6667, 0.0726], ["N", 0.8333, 0.1667, 0.0726], ["Ga", 0.0, 0.5, 0.1165], ["Ga", 0.1667, 0.8333, 0.1165], ["Ga", 0.0, 0.0, 0.1165], ["Ga", 0.1667, 0.3333, 0.1165], ["Ga", 0.3333, 0.6667, 0.1165], ["Ga", 0.3333, 0.1667, 0.1165], ["Ga", 0.5, 0.5, 0.1165], ["Ga", 0.6667, 0.8333, 0.1165], ["Ga", 0.5, 0.0, 0.1165], ["Ga", 0.6667, 0.3333, 0.1165], ["Ga", 0.8333, 0.6667, 0.1165], ["Ga", 0.8333, 0.1667, 0.1165], ["N", 0.1667, 0.6667, 0.1308], ["N", 0.3333, 1.0, 0.1308], ["N", 0.1667, 0.1667, 0.1308], ["N", 0.3333, 0.5, 0.1308], ["N", 0.5, 0.8333, 0.1308], ["N", 0.5, 0.3333, 0.1308], ["N", 0.6667, 0.6667, 0.1308], ["N", 0.8333, 1.0, 0.1308], ["N", 0.6667, 0.1667, 0.1308], ["N", 0.8333, 0.5, 0.1308], ["N", 0.0, 0.8333, 0.1308], ["N", 1.0, 0.3333, 0.1308], ["Ga", 0.1667, 0.6667, 0.1747], ["Ga", 0.3333, 1.0, 0.1747], ["Ga", 0.1667, 0.1667, 0.1747], ["Ga", 0.3333, 0.5, 0.1747], ["Ga", 0.5, 0.8333, 0.1747], ["Ga", 0.5, 0.3333, 0.1747], ["Ga", 0.6667, 0.6667, 0.1747], ["Ga", 0.8333, 1.0, 0.1747], ["Ga", 0.6667, 0.1667, 0.1747], ["Ga", 0.8333, 0.5, 0.1747], ["Ga", 0.0, 0.8333, 0.1747], ["Ga", 1.0, 0.3333, 0.1747], ["N", 0.0, 0.5, 0.189], ["N", 0.1667, 0.8333, 0.189], ["N", 0.0, 0.0, 0.189], ["N", 0.1667, 0.3333, 0.189], ["N", 0.3333, 0.6667, 0.189], ["N", 0.3333, 0.1667, 0.189], ["N", 0.5, 0.5, 0.189], ["N", 0.6667, 0.8333, 0.189], ["N", 0.5, 0.0, 0.189], ["N", 0.6667, 0.3333, 0.189], ["N", 0.8333, 0.6667, 0.189], ["N", 0.8333, 0.1667, 0.189], ["Ga", 0.0, 0.5, 0.2329], ["Ga", 0.1667, 0.8333, 0.2329], ["Ga", 0.0, 0.0, 0.2329], ["Ga", 0.1667, 0.3333, 0.2329], ["Ga", 0.3333, 0.6667, 0.2329], ["Ga", 0.3333, 0.1667, 0.2329], ["Ga", 0.5, 0.5, 0.2329], ["Ga", 0.6667, 0.8333, 0.2329], ["Ga", 0.5, 0.0, 0.2329], ["Ga", 0.6667, 0.3333, 0.2329], ["Ga", 0.8333, 0.6667, 0.2329], ["Ga", 0.8333, 0.1667, 0.2329], ["N", 0.1667, 0.6667, 0.2473], ["N", 0.3333, 1.0, 0.2473], ["N", 0.1667, 0.1667, 0.2473], ["N", 0.3333, 0.5, 0.2473], ["N", 0.5, 0.8333, 0.2473], ["N", 0.5, 0.3333, 0.2473], ["N", 0.6667, 0.6667, 0.2473], ["N", 0.8333, 1.0, 0.2473], ["N", 0.6667, 0.1667, 0.2473], ["N", 0.8333, 0.5, 0.2473], ["N", 0.0, 0.8333, 0.2473], ["N", 1.0, 0.3333, 0.2473], ["H", 0.3333, 1.0, 0.2701], ["H", 0.1667, 0.1667, 0.2701], ["H", 0.3333, 0.5, 0.2701], ["H", 0.5, 0.8333, 0.2701], ["H", 0.6667, 0.6667, 0.2701], ["H", 0.6667, 0.1667, 0.2701], ["H", 0.8333, 0.5, 0.2701], ["H", 0.0, 0.8333, 0.2701], ["H", 1.0, 0.3333, 0.2701], ["O", 0.9907, 0.9465, 0.7277], ["Hf", 0.672, 0.0537, 0.9226], ["O", 0.3458, 0.6738, 0.9593], ["O", 0.7591, 0.9436, 0.8524], ["Hf", 0.1839, 0.6763, 0.9327], ["O", 0.1787, 0.1324, 0.8584], ["O", 0.1523, 0.3146, 0.9601], ["Hf", 0.5338, 0.319, 0.806], ["O", 0.6755, 0.832, 0.6737], ["O", 0.1902, 0.8476, 0.6695], ["O", 0.4519, 0.7899, 0.7786], ["O", 0.9847, 0.1816, 0.8372], ["Hf", 0.9723, 0.0621, 0.7621], ["O", 0.8503, 0.6869, 0.9581], ["Hf", 0.5858, 0.5201, 0.8723], ["N", 0.0495, 0.5093, 0.7928], ["O", 0.0158, 0.6654, 0.8421], ["Hf", 0.6825, 0.274, 0.8738], ["O", 0.6638, 0.6603, 0.9093], ["O", 0.3388, 0.671, 0.672], ["O", 0.0069, 0.6215, 0.9062], ["O", 0.6568, 0.8105, 0.9575], ["Hf", 0.3533, 0.1129, 0.8626], ["Hf", 0.2429, 0.3358, 0.8691], ["O", 0.4073, 0.1303, 0.7877], ["N", 0.5151, 0.0602, 0.892], ["La", 0.7345, 0.0868, 0.8193], ["Hf", 0.767, 0.2638, 0.7549], ["O", 0.6621, 0.3413, 0.67], ["O", 0.3408, 0.507, 0.7233], ["O", 0.1009, 0.2388, 0.7307], ["Hf", 0.8246, 0.8215, 0.9324], ["O", 0.8323, 0.155, 0.6687], ["O", 0.347, 0.1663, 0.9061], ["O", 0.4239, 0.3375, 0.8489], ["N", 0.6576, 0.6984, 0.7314], ["Hf", 0.0436, 0.6304, 0.7562], ["O", 0.4902, 0.4122, 0.7724], ["O", 0.507, 0.84, 0.7171], ["O", 0.9209, 0.4319, 0.7309], ["O", 0.9743, 0.49, 0.6695], ["Hf", 0.4655, 0.3389, 0.9352], ["O", 0.0797, 0.2283, 0.897], ["O", 0.3075, 0.6408, 0.9033], ["O", 0.8852, 0.6531, 0.7277], ["O", 0.788, 0.007, 0.7294], ["O", 0.2759, 0.4909, 0.7837], ["Hf", 0.2848, 0.6625, 0.8028], ["Hf", 0.4082, 0.8363, 0.8799], ["O", 0.1631, 0.3112, 0.6681], ["Hf", 0.494, 0.6472, 0.6979], ["N", 0.2144, 0.7971, 0.7827], ["Hf", 0.0851, 0.8428, 0.809], ["Hf", 0.4768, 0.6541, 0.9286], ["O", 0.6154, 0.059, 0.7712], ["O", 0.5858, 0.6638, 0.8491], ["O", 0.3697, 0.1675, 0.6684], ["La", 0.1155, 0.4344, 0.7015], ["Hf", 0.0632, 0.7864, 0.8785], ["O", 0.823, 0.1639, 0.96], ["Hf", 0.4021, 0.9704, 0.7673], ["Hf", 0.8231, 0.4922, 0.6946], ["N", 0.7204, 0.375, 0.7852], ["Hf", 0.0846, 0.3415, 0.8055], ["O", 0.9765, 0.8835, 0.9002], ["Hf", 0.7026, 0.5627, 0.7578], ["Hf", 0.9565, 0.0378, 0.8687], ["O", 0.3831, 0.7777, 0.8386], ["Hf", 0.7528, 0.7888, 0.8233], ["Hf", 0.5028, 0.2197, 0.703], ["O", 0.5186, 0.0217, 0.9563], ["O", 0.829, 0.6547, 0.6712], ["O", 0.5352, 0.1749, 0.8389], ["O", 0.5038, 0.9898, 0.67], ["N", 0.778, 0.9233, 0.7889], ["O", 0.6196, 0.3828, 0.903], ["O", 0.2227, 0.9242, 0.8466], ["O", 0.4038, 0.4508, 0.9013], ["O", 0.1509, 0.2254, 0.7846], ["Hf", 0.8806, 0.495, 0.8184], ["O", 0.943, 0.8571, 0.8432], ["O", 0.4766, 0.5007, 0.959], ["La", 0.8319, 0.4485, 0.936], ["O", 0.9249, 0.6682, 0.7862], ["O", 0.9764, 0.0038, 0.9587], ["O", 0.6831, 0.617, 0.799], ["O", 0.3614, 0.2479, 0.7251], ["La", 0.1592, 0.1212, 0.6935], ["Hf", 0.3012, 0.3562, 0.754], ["N", 0.2494, 0.8517, 0.9026], ["O", 0.2144, 0.8453, 0.9599], ["O", 0.3432, 0.1628, 0.9608], ["O", 0.8346, 0.0083, 0.9114], ["O", 0.9603, 0.9468, 0.6683], ["O", 0.0538, 0.9657, 0.7854], ["O", 0.5561, 0.8441, 0.9072], ["O", 0.3748, 0.0036, 0.7244], ["O", 0.2128, 0.4522, 0.8411], ["O", 0.7067, 0.4633, 0.848], ["Hf", 0.3563, 0.0148, 0.9323], ["O", 0.0412, 0.5265, 0.961], ["Hf", 0.682, 0.0224, 0.6936], ["Hf", 0.631, 0.8523, 0.7557], ["Hf", 0.3224, 0.8326, 0.6956], ["O", 0.6543, 0.4028, 0.7253], ["O", 0.8992, 0.2167, 0.7778], ["O", 0.8332, 0.3189, 0.841], ["O", 0.66, 0.1719, 0.7167], ["Hf", 0.8434, 0.8079, 0.7012], ["N", 0.7954, 0.2501, 0.906], ["Hf", 0.9922, 0.1775, 0.9377], ["O", 0.6207, 0.3466, 0.9615], ["O", 0.1848, 0.6803, 0.7231], ["O", 0.5086, 0.5243, 0.6696]]}, "definitions": "The barrier for holes is the channel's valence edge less the insulator's, and that for electrons is the insulator's conduction edge less the channel's. By our own rule, the glass's valence edge passes over one filled level for every 20 anions, which in oxides usually puts it 0.2 to 0.7 eV under the highest, and with nitrogen can put it further. Its conduction edge passes over up to as many empty levels that are spread over fewer than ten atoms.", "run_times": ["r²SCAN and HSE06 on the channel's crystal (4 atoms): 11 s on 16 vCPUs (Intel Xeon).", "melt, quench and vibrations of the glass with PET-MAD, 6 runs (100 atoms): 1,601 to 2,308 s each on 4 vCPUs (AMD EPYC).", "r²SCAN relaxation of the glass in the DFT code, 6 runs (100 atoms): 247 to 992 s each on 16 vCPUs (Intel Xeon).", "levels of the glass in the DFT code, once with HSE06 and twice with dielectric-dependent PBE0, 6 runs (100 atoms): 444 to 2,434 s each on 16 vCPUs (AMD EPYC, Intel Xeon).", "melt and quench of the insulator on the channel with PET-MAD, 10 runs (282 atoms): 756 to 1,665 s each on 16 vCPUs (AMD EPYC, Intel Xeon).", "r²SCAN relaxation of the stack in the DFT code, 10 runs (372 atoms): 411 to 921 s each on 16 vCPUs (AMD EPYC, Intel Xeon)."]}